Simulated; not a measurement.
{"formula": "Pd5Cu2Si", "space_group": "Pbam", "property": "relaxed structure and formation energy", "method": {"name": "r²SCAN", "program": "dft", "known_error": "On alloys and other crystals with few anions or none in our tests, it missed measured formation enthalpies by 0.05 eV per atom and volumes by 1.5% on average. Its competing phases and elements may have used any of our builds. Put on one zero, their energies agreed within 0.13 meV per atom in nine of ten, but about one magnetic run in fifty ended in another state."}, "notes": ["A learned potential took the relaxation's first steps, and DFT finished it. No distortion of lower symmetry was looked for, except any that an order of spins or orbitals brings, so the crystal may be unstable against one.", "The hull is built from a list of measured and predicted phases of these elements, in the same method. Most of those were relaxed by a learned potential and then loosely by DFT, which in a few left the potential's cell as it was.", "In our tests the cohesive energies of 22 transition metals missed by 0.4 eV per atom on average, and a compound carries its elements' errors in proportion.", "The states at the Fermi level are averaged over about 0.1 eV.", "A label such as Pd1 counts that element's sites, in the structure's order.", "The formation energy is relative to fcc Pd (ferromagnetic in r²SCAN, unlike the real metal; the moments lower that metal by about 10 meV per Pd atom), fcc Cu and diamond Si.", "Our list of phases has no other structure of this formula, so none was compared."], "structure": {"cell": {"a": 5.284, "b": 10.125, "c": 4.093}, "sites": [["Pd", "2a", 0, 0, 0], ["Pd", "4g", 0.1066, 0.2719, 0], ["Pd", "4h", 0.1705, 0.6049, 0.5], ["Cu", "4h", 0.1545, 0.8617, 0.5], ["Si", "2c", 0, 0.5, 0]], "relaxed_in": "r²SCAN", "before_relaxation": {"source": "a calculated one from the Alexandria database", "space_group": "Pbam", "cell": {"a": 5.353, "b": 10.247, "c": 4.132}, "sites": [["Pd", "2a", 0, 0, 0], ["Pd", "4g", 0.1029, 0.2719, 0], ["Pd", "4h", 0.1729, 0.6035, 0.5], ["Cu", "4h", 0.1551, 0.86, 0.5], ["Si", "2c", 0, 0.5, 0]]}}, "values": {"formation_energy_eV_per_atom": -0.36, "energy_above_hull_meV_per_atom": 6, "cohesive_energy_eV_per_atom": 4.48, "band_gap_eV": 0.0, "states_at_fermi_level_per_eV_per_atom": 0.4, "unenhanced_sommerfeld_coefficient_mJ_per_K2_per_mol_of_atoms": 0.94, "density_g_per_cm3": 10.42, "volume_Å3_per_atom": 13.69, "magnetic_order": "none", "dimensions_of_bonding": 3, "is_polar": false, "nearest_neighbours_Å": {"Pd–Si": 2.38, "Pd–Cu": 2.57}, "neighbours": {"Pd1": "4 Cu at 2.61 Å, 2 Si at 2.64 Å and 6 Pd (2 at 2.81 and 4 at 2.89 Å)", "Pd2": "1 Si at 2.38 Å, 4 Cu (2 at 2.57 and 2 at 2.81 Å) and 7 Pd (2 at 2.68, 3 at 2.81 and 2 at 2.90 Å)", "Pd3": "2 Si at 2.48 Å, 4 Cu at 2.58 to 2.75 Å and 7 Pd at 2.79 to 2.90 Å", "Cu": "10 Pd at 2.57 to 2.81 Å", "Si": "8 Pd (2 at 2.38, 4 at 2.48 and 2 at 2.64 Å) [cube]"}, "shortest_distances_of_other_pairs_Å": {"Cu–Si": 3.08, "Cu–Cu": 3.24}, "lowest_mixture_of_other_formulas": [{"formula": "Pd6Cu2Si", "space_group": "P4_2/mnm", "share_of_atoms": 0.5, "formation_energy_eV_per_atom": -0.334, "structure_is_from": "OQMD"}, {"formula": "Pd6Cu5Si", "space_group": "Cmmm", "share_of_atoms": 0.333, "formation_energy_eV_per_atom": -0.292, "structure_is_from": "Alexandria"}, {"formula": "Pd3Si", "space_group": "Pnma", "share_of_atoms": 0.167, "formation_energy_eV_per_atom": -0.608, "structure_is_from": "the Materials Project"}], "energy_above_that_mixture_meV_per_atom": 6}, "notes_on_the_results": {"notes": ["The relaxed crystal is itself among the listed phases, one from Alexandria.", "No lower state came from starting with parallel spins."]}, "run_times": {"relaxation_and_ground_state": ["The learned potential PET-MAD, first guess at the structure, which DFT may not use (16 atoms): 16 s on 4 vCPUs (AMD EPYC).", "r²SCAN single point, 2 runs (16 atoms): 32 s (48 k-points, spin-polarised) and 34 s (168 k-points, light settings) on 4 vCPUs (Intel Xeon).", "r²SCAN single point, 3 runs (16 atoms): from 11 s (400 k-points) to 13 s (168 k-points, spin-polarised, light settings) on 16 vCPUs (AMD EPYC), summing to 37 s.", "r²SCAN relaxation, 2 runs (16 atoms): 14 s (180 k-points, 5 steps) and 21 s (400 k-points, 4 steps) on 16 vCPUs (AMD EPYC).", "r²SCAN single point with band energies (16 atoms, 210 k-points, bands at 197 k-points): 25 s on 16 vCPUs (AMD EPYC).", "Together these used 31 vCPU-minutes."]}}